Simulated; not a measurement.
{"formula": "Ba2SiO4", "space_group": "Pnma", "property": "point defect", "of": {"defect": "Cl on O's site", "site": ["O", "4c", 0.1941, 0.25, 0.4291]}, "method": {"name": "HSE06 supercell at one k-point, with the atoms relaxed from where r²SCAN left them after a search in PBEsol, and corrected for its size, with r²SCAN's changes of energy in a larger supercell of 112 atoms", "program": "VASP 6.6.1, with our DFT code for the band gap and the permittivities, and pydefect 0.10.1 for the correction", "known_error": "Twenty donors' levels were 0.13 eV from measured ones on average, but the eight deeper than 0.1 eV were 0.3 off and the worst 1.2; those tests had no larger supercell and no relaxation in the hybrid."}, "notes": ["Only the nearest neighbours are listed, so longer bonds may be left out. An element's sites are numbered in the order in which the structure lists them.", "The remaining notes are on the crystal's structure and ground state.", "The gap in r²SCAN is typically 20 to 30% too narrow, by our tests."], "caution": "Some of these results are doubtful; see the notes after them.", "values": {"host_band_gap_eV": 6.42, "stable_charges": [1, -1], "further_charges_may_be_stable": true, "transition_levels": [{"charges": "+1/-1", "above_valence_band_eV": 4.92, "below_conduction_band_eV": 1.51}]}, "structure": {"cell": {"a": 7.521, "b": 5.802, "c": 10.257}, "sites": [["Ba", "4c", 0.0086, 0.25, 0.1943], ["Ba", "4c", 0.3389, 0.25, 0.9155], ["Si", "4c", 0.272, 0.25, 0.5794], ["O", "4c", 0.1941, 0.25, 0.4291], ["O", "4c", 0.4885, 0.25, 0.584], ["O", "8d", 0.1929, 0.0189, 0.6498]], "relaxed_in": "r²SCAN", "starting_structure": "a calculated one from the Materials Project"}, "ground_state": {"method": "r²SCAN", "program": "our DFT code", "energy_above_hull_meV_per_atom": 0, "magnetic_order": "none"}, "notes_on_the_results": {"notes": ["Charges from +1 to −1 were calculated, in a supercell of 56 atoms whose images lie 9.5 Å apart. There, at one mean-value k-point, away from Γ, VASP relaxed 39 defect structures with PBEsol, and then, with r²SCAN, the best at each charge that the defect held. A relaxation stops, often at its first step in the second functional, once it is predicted to gain under 4 meV more in the first or 8 meV in the second, and that gain is counted. One that runs out of steps may have up to 50 meV left. The size correction (after Kumagai and Oba) uses a static permittivity of 12.5 to 18.2 by axis. Each of three sites of O had its own search through the charges. The numbers here are for the site O1, on which the defect costs least in r²SCAN, to within 0.05 eV, at a charge of −1.", "VASP then relaxed the perfect cell and three of the defect's structures in HSE06, on the same lattice. The perfect cell's atoms moved by up to 0.02 Å, which gained 0.01 eV, and the defect's structures were given the same moves beforehand. The valence-band top is the perfect cell's highest level, moved by r²SCAN's step from its k-point to the true top, and the gap of 6.4 eV is HSE06's by our DFT code.", "With r²SCAN, VASP also relaxed the states that are stable or nearly so in a larger supercell, of 112 atoms whose images lie 12.7 Å apart, and corrected them likewise. That changed their energies by −0.07 eV at +1, −0.07 eV at 0 and −0.06 eV at −1. HSE06 wasn't run in that cell, and its energies at those charges are given the same changes.", "As the Fermi level rises through the gap, the defect's charge goes from +1 to −1. (+1/−1) lies 4.92 eV above the valence-band top and 1.51 eV below the conduction-band bottom. It takes more than one electron at once, but there the charge 0 lies 0.08 eV higher, so near that a negative U isn't shown.", "Counting from the valence-band top, the study from r²SCAN's energies, in the same gap, has (+1/−1) at 4.95 eV.", "At a charge of +1, it has 1 Si at 2.17 Å and 5 Ba at 2.89 to 3.11 Å, where O had 1 Si at 1.65 Å and 5 Ba at 2.67 to 3.12 Å. At a charge of −1, it has 5 Ba at 2.74 to 2.98 Å, 7 O at 2.75 to 3.21 Å and 1 Si at 2.92 Å, where O had 1 Si at 1.65 Å, 5 O at 2.62 to 3.37 Å and 5 Ba at 2.67 to 3.12 Å, and lies 0.4 Å off the site, and one Si atom has moved 0.9 Å away from the defect's site.", "The defect's own relaxation in HSE06 gained 0.01 eV at +1, 0.01 eV at 0 and 0.02 eV at −1.", "The following capture's numbers are only for information, and aren't settled, since one of its two states isn't counted as stable. At a charge of −1 the defect can capture a hole from the valence-band top, which frees 4.83 eV. The atoms then move, by 3.6 amu^½ Å in mass-weighted distance, and give 1.32 eV to phonons, so the emission peaks at 3.51 eV. Of that relaxation, 0.40 eV is the correction for the cell's size, mostly for the ions' polarisation beyond it. The motion and its forces are only those within the cell. By the forces that set off that motion, the phonons' mean energy is 71 meV, and so the Huang–Rhys factor is 19. That makes the band 0.72 eV wide at half its height in the cold, and 0.77 eV at 300 K. The two states' parabolas cross 2.3 eV up, which is the classical barrier to capture without light. Any error in HSE06's gap passes into these energies. This capture is at the level (0/−1), 4.83 eV above the valence-band top and 1.59 eV below the conduction-band bottom. That isn't among the levels above, since the state at a charge of 0 misses being stable by 0.08 eV where it comes nearest. In that state, with one unpaired electron and 93% of the atoms' spin on one Si, one Ba and three O, it has 1 Si at 2.65 Å, 3 O at 2.78 to 3.04 Å and 5 Ba at 2.79 to 3.03 Å, where O had 1 Si at 1.65 Å, 3 O at 2.62 to 2.71 Å and 5 Ba at 2.67 to 3.12 Å, and lies 0.3 Å off the site, and one Si atom has moved 0.7 Å away from the defect's site.", "The levels on the other sites are only for information, and are from r²SCAN's energies in the first supercell, counted from HSE06's valence-band top. On O2 it costs 0.47 eV less in mid-gap, and has (+1/−1) at 5.30 eV. On O3 it costs 0.17 eV less in mid-gap, and has (+1/0) at 5.07 eV; (0/−1) at 5.07 eV.", "HSE06 often makes so wide a gap too narrow, by a few tenths of an eV or, in the widest, by over 2 eV, so levels may lie further from one edge or both than is given, and one just inside the true gap may be missed."]}, "run_times": {"this_property": ["Our DFT code, r²SCAN single point (28 atoms, 24 k-points): 45 s on 4 vCPUs (AMD EPYC 7571).", "Our DFT code, HSE06 single point with band energies (28 atoms, 18 k-points, bands at 7 k-points): 2.0 min on 16 vCPUs (AMD EPYC 9R45).", "Our DFT code, r²SCAN single point with band energies (28 atoms, 54 k-points, bands at 4 k-points): 20 s on 4 vCPUs (Intel Xeon 6975P-C).", "Our DFT code, r²SCAN DFPT Γ-point phonons, permittivity and Born charges with their ground state (28 atoms, 24 k-points, further k-points of its own for the field's response): 4.1 min on 4 vCPUs (Intel Xeon 6975P-C).", "pydefect, finite-size charge corrections, 49 runs: 2 to 4 s each on 4 vCPUs, summing to 2.2 min.", "Its runs, timed or not, include those on the perfect crystal, and the semilocal search for the defect's structures."]}}